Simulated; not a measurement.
{"formula": "Sc2Zr8O19", "space_group": "P-4m2", "property": "electronic permittivity and Born charges", "method": {"name": "HSE06 perturbation theory, with the ions held, on the structure from r²SCAN", "program": "dft", "known_error": "In our tests of HSE06 on 19 crystals without moments, the electronic permittivity was typically 2% from the measured one, and at worst 35% too low."}, "notes": ["The indices and the reflectance, at normal incidence, hold well below the gap and above the vibrations, and the polarisability is by Clausius and Mossotti's relation. A single permittivity is a mean over directions, and the single index and the reflectance follow from the mean electronic permittivity. The principal indices are listed lowest first, and the birefringence is their spread.", "Tensors have x along a and y in the plane of a and b, and a Born tensor is that of the atom at its site's listed position, with a row for each direction of the field. An element's sites are numbered in the structure's order.", "The structure's stability wasn't tested in HSE06.", "The remaining notes are on the crystal's structure and ground state.", "The gap in r²SCAN is typically 20 to 30% too narrow, by our tests."], "values": {"electronic_permittivity": 4.65, "refractive_index": 2.16, "principal_refractive_indices": [2.101, 2.183, 2.183], "birefringence": 0.082, "reflectance_below_the_gap": 0.134, "electronic_polarisability_Å3_per_formula_unit": 43.2, "electronic_permittivity_tensor": [[4.77, 0, 0], [0, 4.77, 0], [0, 0, 4.41]], "born_charges_e": [{"site": "Sc", "mean": 3.94, "tensor": [[3.84, 0, 0], [0, 4.11, 0], [0, 0, 3.89]]}, {"site": "Zr1", "mean": 5.38, "tensor": [[6.01, 0, 0], [0, 5.13, 0], [0, 0, 5.01]]}, {"site": "Zr2", "mean": 5.36, "tensor": [[5.8, 0, 0], [0, 5.4, 0], [0, 0, 4.89]]}, {"site": "Zr3", "mean": 5.36, "tensor": [[5.74, 0, 0], [0, 5.52, 0], [0, 0, 4.83]]}, {"site": "Zr4", "mean": 5.37, "tensor": [[5.9, 0, 0], [0, 5.26, 0], [0, 0, 4.95]]}, {"site": "O1", "mean": -2.65, "tensor": [[-2.73, 0, 0], [0, -2.73, 0], [0, 0, -2.49]]}, {"site": "O2", "mean": -2.71, "tensor": [[-2.82, 0, 0], [0, -2.82, 0], [0, 0, -2.49]]}, {"site": "O3", "mean": -2.58, "tensor": [[-2.3, 0, 0], [0, -2.3, 0], [0, 0, -3.15]]}, {"site": "O4", "mean": -2.65, "tensor": [[-3.06, 0, 0], [0, -2.43, 0], [0, 0, -2.48]]}, {"site": "O5", "mean": -2.66, "tensor": [[-2.22, 0, 0], [0, -3.32, 0], [0, 0, -2.45]]}, {"site": "O6", "mean": -2.68, "tensor": [[-3.48, 0, 0], [0, -2.11, 0], [0, 0, -2.44]]}, {"site": "O7", "mean": -2.66, "tensor": [[-2.1, 0, 0], [0, -3.59, 0], [0, 0, -2.28]]}, {"site": "O8", "mean": -2.71, "tensor": [[-3.14, 0, 0], [0, -2.5, 0], [0, 0, -2.49]]}, {"site": "O9", "mean": -2.7, "tensor": [[-2.27, 0, 0], [0, -3.37, 0], [0, 0, -2.47]]}, {"site": "O10", "mean": -2.7, "tensor": [[-3.52, 0, 0], [0, -2.12, 0], [0, 0, -2.45]]}, {"site": "O11", "mean": -2.69, "tensor": [[-2.05, 0, 0], [0, -3.57, 0], [0, 0, -2.45]]}]}, "structure": {"cell": {"a": 3.597, "c": 25.477}, "sites": [["Sc", "2g", 0, 0.5, 0.4479], ["Zr", "2g", 0, 0.5, 0.05], ["Zr", "2g", 0, 0.5, 0.2519], ["Zr", "2g", 0, 0.5, 0.6458], ["Zr", "2g", 0, 0.5, 0.8495], ["O", "1a", 0, 0, 0], ["O", "1b", 0.5, 0.5, 0], ["O", "1c", 0.5, 0.5, 0.5], ["O", "2e", 0, 0, 0.1048], ["O", "2e", 0, 0, 0.2091], ["O", "2e", 0, 0, 0.313], ["O", "2e", 0, 0, 0.4172], ["O", "2f", 0.5, 0.5, 0.0962], ["O", "2f", 0.5, 0.5, 0.1939], ["O", "2f", 0.5, 0.5, 0.2934], ["O", "2f", 0.5, 0.5, 0.3942]], "relaxed_in": "r²SCAN", "starting_structure": "a calculated one from the Alexandria database"}, "ground_state": {"method": "r²SCAN", "program": "dft", "energy_above_hull_meV_per_atom": 77, "magnetic_order": "none"}, "run_times": {"this_property": ["HSE06 single point (29 atoms, 16 k-points): 37 s on 16 vCPUs (Intel Xeon).", "HSE06 DFPT permittivity and Born charges with their ground state (29 atoms, 16 k-points, further k-points of its own for the field's response): 94 s on 16 vCPUs (AMD EPYC).", "Together these used 35 vCPU-minutes."]}}